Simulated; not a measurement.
{"formula": "BaCaGdSbO6", "space_group": "C2/c", "property": "magnetic ordering temperature, exchange couplings and magnons", "method": {"name": "r²SCAN fit to collinear orders' energies, with a classical Monte Carlo", "program": "The DFT code and UppASD 6.0.2", "known_error": "Our tests had too few crystals with such spins to give its error."}, "notes": ["These values belong to the calculated collinear order, which may well not be the real one, and another order would have others.", "The couplings are from the energies of collinear orders, with the relaxed crystal held. 16 runs were made, in cells of up to 40 atoms. The k-meshes have 16 to 36 points.", "The model leaves out anisotropy, which can hold a collinear order against a small gain.", "The Curie–Weiss temperature is much rougher than an ordering temperature, and can have the wrong sign where couplings compete.", "A coupling's neighbours are the number of such pairs that an atom of its first site has, on average.", "With the same couplings, quantum spins S would have mean-field and Curie–Weiss temperatures (S + 1)/S times as large as these classical ones.", "The model leaves out the spins' dipolar energy, which matters where they order at a few kelvin.", "The values leave out spin–orbit coupling.", "The remaining notes are on the crystal's structure and ground state.", "The gap in r²SCAN is typically 20 to 30% too narrow, by our tests.", "r²SCAN can choose the wrong magnetic order, or give one to a crystal that really has none."], "caution": "Some of these results are doubtful; see the notes after them.", "structure": {"cell": {"a": 8.32, "b": 8.298, "c": 8.378, "beta": 90.09}, "sites": [["Ba", "4e", 0, 0.5128, 0.25], ["Ca", "4e", 0, 0.016, 0.25], ["Gd", "4c", 0.25, 0.25, 0], ["Sb", "4d", 0.25, 0.25, 0.5], ["O", "8f", 0.0185, 0.2017, 0.5536], ["O", "8f", 0.1958, 0.2296, 0.2671], ["O", "8f", 0.2088, 0.484, 0.4971]], "relaxed_in": "r²SCAN", "starting_structure": "a calculated one from the Materials Project"}, "values": {"neel_temperature_K": null, "mean_field_temperature_K": null, "curie_weiss_temperature_K": -0.77, "model_keeps_the_order": false, "magnon_bandwidth_meV": null, "mean_spins_with_what_they_induce_μB": {"Gd": 7.0}, "chief_couplings": [{"pair": "Gd–Gd", "distance_Å": 5.88, "neighbours": 2, "spins": "parallel", "J_meV": -0.02}, {"pair": "Gd–Gd", "distance_Å": 5.88, "neighbours": 2, "spins": "parallel", "J_meV": -0.01}, {"pair": "Gd–Gd", "distance_Å": 5.9, "neighbours": 2, "spins": "opposed", "J_meV": -0.02}, {"pair": "Gd–Gd", "distance_Å": 5.9, "neighbours": 6, "spins": "opposed", "J_meV": -0.01}, {"pair": "Gd–Gd", "distance_Å": 8.3, "neighbours": 2, "spins": "parallel", "J_meV": 0.0}]}, "ground_state": {"method": "r²SCAN", "program": "dft", "energy_above_hull_meV_per_atom": 52, "magnetic_order": "antiferromagnetic", "kind_of_order_is_decided_in_this_method": false}, "notes_on_the_results": {"notes": ["They are fitted to E = −Σ J e·e over pairs of unit vectors, so a positive J favours parallel spins. There are 7 couplings, out to 8.4 Å, which take in those of longer bonds. Of the couplings, 1 is too small to tell from none, and taken as none. The fit has no separate term for one bond within that reach, at 8.32 Å, so its coupling is either missing or taken in by others. The fit misses the energies by 0.00 meV per spin, where those energies span 0.14 meV per spin.", "All of one atom's couplings add up to: Gd +0.03 meV. In such a sum each counts as positive where it favours this order. In the model, parallel spins lie 0.11 meV per spin above this order, with the structure held.", "Cooled in UppASD, the model ends in a spiral or canted state, 0.02 meV per spin below this order. That gain is 58.1% of the cooled state's energy. In that state the Gd–Gd pairs at 5.88 Å that are parallel in this order have a mean cosine of −0.50, and the Gd–Gd pairs at 5.90 Å that are opposed in this order have a mean cosine of −0.25.", "In a classical Monte Carlo (UppASD) the cooled state orders at 0.11 K, against 0.28 K in mean field. Since that state isn't the collinear order that was calculated, neither of its temperatures is given as a value.", "The remaining notes are on the crystal's structure and ground state.", "The crystal's relaxation began in space group P-1 with 20 atoms in the primitive cell, and ended within 0.03 Å of the higher symmetry of space group C2/c.", "The magnetic order is undecided, since the lowest states are too close to rank with confidence.", "The gap depends on the order: in r²SCAN and on the same k-points, another state, with a net moment of 7.0 μB per formula unit, has a gap that is 0.10 eV narrower."]}, "run_times": {"this_property": ["r²SCAN single point, 16 runs (spin-polarised): from 12 s (20 atoms, 36 k-points) to 38 s (40 atoms, 16 k-points) on 16 vCPUs (Intel Xeon), summing to 5.4 min.", "UppASD, classical Heisenberg Monte Carlo temperature scan with the model's ground state (2 spins and 14 couplings per cell, supercells of some thousands of spins): 20 s on 16 vCPUs (Intel Xeon).", "Together these used 92 vCPU-minutes."]}}